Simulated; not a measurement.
{"formula": "NaI", "space_group": "Fm-3m", "property": "relaxed structure and ground state", "method": {"name": "rVV10", "program": "VASP 6.6.1", "in_general": "The crystal is relaxed with density functional theory in VASP, a plane-wave PAW code, using rVV10, a nonlocal van der Waals functional, with spin. DFT starts from a learned potential's guess (PET-MAD or PET-OMat) where that lies near the starting structure, and from the starting structure too where the guess goes far. A few collinear magnetic orders are tried wherever a moment survives, and the relaxation keeps the starting symmetry unless such an order lowers it. All this is at 0 K, for perfectly ordered crystals, without zero-point energy, spin–orbit coupling or a Hubbard U. VASP gives the energies, forces and stresses, and our own optimiser moves the atoms and the cell, with the stress corrected for the finite cutoff.", "caveats": ["Spin–orbit coupling, which is left out, may narrow this gap. In our tests on 207 iodides, pooled over methods from PBE and r²SCAN to hybrids and G₀W₀, it took 0.2 eV off the gap in the median, and up to 0.5."]}, "values": {"volume_Å3_per_atom": 33.5, "density_g_per_cm3": 3.72, "formation_energy_eV_per_atom": -1.302, "band_gap_eV": 3.4, "least_direct_gap_eV": 3.4, "magnetic_order": "none"}, "structure": {"cell": {"a": 6.447}, "sites": [["Na", "4a", 0, 0, 0], ["I", "4b", 0.5, 0.5, 0.5]], "relaxed_in": "rVV10", "starting_structure": "a measured one from the Crystallography Open Database", "before_relaxation": {"space_group": "Fm-3m", "cell": {"a": 6.473}, "sites": [["Na", "4a", 0, 0, 0], ["I", "4b", 0.5, 0.5, 0.5]]}}, "measured": ["Measured at an unlisted temperature: a = 6.473 Å (Wyckoff, Crystal Structures, volume 1, 1963; COD 9008681). The relaxed volume is 1.2% smaller."], "notes_on_the_results": {"notes": ["Relaxed NaI: space group Fm-3m, 2 atoms in the primitive cell, 33.50 Å³ per atom, 3.72 g/cm³", "Neighbours: Na has 6 I at 3.22 Å [NaI₆ octahedron]. I has 6 Na at 3.22 Å.", "Formation energy: −1.302 eV per atom, from bcc Na (space group Im-3m) and solid I₂ (space group Cmce).", "Magnetism: no moments survive from a start with parallel spins.", "Band gap (rVV10): 3.40 eV, direct, at Γ. Spin–orbit coupling, which is left out, may narrow this gap. In our tests on 207 iodides, pooled over methods from PBE and r²SCAN to hybrids and G₀W₀, it took 0.2 eV off the gap in the median, and up to 0.5."]}, "run_times": {"this_calculation": ["VASP, rVV10 single point, 2 runs (2 atoms): 8 s (7×7×7 k-mesh) and 11 s (4×4×4 k-mesh, spin-polarised, light settings) on 16 vCPUs (AMD EPYC).", "The learned potential PET-OMat, finite-difference Hessian to precondition DFT's relaxation (2 atoms): 10 s on 4 vCPUs (AMD EPYC).", "VASP, rVV10 relaxation (2 atoms, 4×4×4 k-mesh, 3 steps): 21 s on 16 vCPUs (AMD EPYC).", "VASP, rVV10 single point with band energies (2 atoms, 5×5×5 k-mesh, bands at 49 k-points): 16 s on 16 vCPUs (AMD EPYC).", "Together these used 16 vCPU-minutes."]}}